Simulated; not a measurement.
{"formula": "Pb2ZrTiO6", "space_group": "Cm", "property": "surface energy and band edges", "of": {"face": "(1 1 -1)", "terminations": ["half a plane of O, with Zr at 0.78 Å beneath it as cut", "half a plane of O, with Pb at 0.35 Å beneath it as cut"]}, "method": {"name": "r²SCAN on a slab", "program": "dft"}, "notes": ["Those differ slightly, which adds to the error of any difference between the runs, and can by itself fail a check.", "The cut leaves half of one plane on each side, and a face that ends in a whole plane can have very different values.", "The cut breaks 6.7 Pb–O (2.38 to 2.69 Å), 4.0 Ti–O (1.97 to 2.37 Å) and 4.0 Zr–O (2.01 to 2.08 Å) bonds per nm², besides 5.4 Pb–O (2.97 Å) contacts, for the two new faces together.", "The slab's two sides differ, so its energy and stress are their means, and any pair of numbers is in the order of the terminations.", "The slab is bare and stoichiometric. A learned potential (PET-OMat) chose its cut.", "The values leave out spin–orbit coupling.", "The remaining notes are on the crystal's structure and ground state.", "In a wide-gap oxide of Ti, V, Nb, Ta, Mo or W, the gap in r²SCAN is typically 0 to 15% below the measured edge of absorption, by our tests.", "With spin–orbit coupling a gap in r²SCAN is usually too narrow, so it needn't be nearer the real one than the gap without."], "caution": "Some of these results are doubtful; see the notes after them.", "values": {"mean_surface_energy_J_per_m2": null, "ionisation_energy_eV": null, "electron_affinity_eV": null}, "structure": {"cell": {"a": 5.962, "b": 5.804, "c": 7.983, "beta": 90.44}, "sites": [["Pb", "2a", 0, 0, 0], ["Pb", "2a", 0.001, 0, 0.5207], ["Zr", "2a", 0.4454, 0, 0.2727], ["Ti", "2a", 0.4693, 0, 0.7731], ["O", "2a", 0.3984, 0, 0.0136], ["O", "2a", 0.4001, 0, 0.5399], ["O", "4b", 0.1559, 0.2506, 0.7797], ["O", "4b", 0.1641, 0.2363, 0.2844]], "relaxed_in": "r²SCAN", "starting_structure": "a calculated one from the Materials Project", "slab": {"atoms": 100, "thickness_A": 18.5, "surface_cell": {"a": 8.32, "b": 8.98, "gamma": 90.4}}}, "ground_state": {"method": "r²SCAN", "program": "dft", "energy_above_hull_meV_per_atom": 29, "magnetic_order": "none"}, "notes_on_the_results": {"notes": ["As cut, the slab has an electric field inside, from a polar cut or from charge that passes between its sides, and it wasn't relaxed. Another termination of this face needn't have one. Such a field tilts a slab's levels, and makes its energy depend on its thickness. So its figures are unreliable, and none is given as a value.", "The remaining notes are on the crystal's structure and ground state.", "The crystal's relaxation began in space group P1 with 10 atoms in the primitive cell, and ended within 0.03 Å of the higher symmetry of space group Cm.", "Another structure of this formula, one from the Materials Project in space group P4mm, lies 8 meV per atom below the crystal."], "on_the_method": {"known_error": "None applies, since it gives no value."}}, "run_times": {"this_property": ["The learned potential PET-OMat, first guess at the structure, which DFT may not use (10 atoms): 11 s on 4 vCPUs (AMD EPYC).", "The learned potential PET-OMat, screening and relaxations of candidate slabs, 6 runs (at most 128 atoms): from 50 s (1 face) to 5.4 min (12 faces) on 16 vCPUs, summing to 13 min.", "r²SCAN single point, 2 runs (30 atoms, cell with vacuum): 38 s (25 k-points) and 2.8 min (169 k-points) on 16 vCPUs (AMD EPYC).", "r²SCAN single point, 5 runs: from 16 s (10 atoms, 108 k-points) to 31 s (20 atoms, 54 k-points) on 4 vCPUs (AMD EPYC), summing to 1.8 min.", "r²SCAN single point, 29 runs: from 9 s (20 atoms, 63 k-points) to 8.4 min (100 atoms, 49 k-points, cell with vacuum) on 16 vCPUs, summing to 48 min.", "r²SCAN relaxation in a fixed cell, 4 runs (9 k-points, cell with vacuum): from 31 s (40 atoms, 8 steps) to 82 s (60 atoms, 9 steps) on 16 vCPUs (AMD EPYC), summing to 3.6 min.", "r²SCAN single point with band energies, 2 runs (60 atoms, 12 k-points, bands at 29 k-points, cell with vacuum): 87 to 88 s each on 16 vCPUs (AMD EPYC).", "r²SCAN single point with band energies, 2 runs (10 atoms, bands at 1 k-point): 12 s (50 k-points) and 13 s (60 k-points) on 4 vCPUs (AMD EPYC).", "HSE06 single point with band energies (10 atoms, 50 k-points, bands at 4 k-points): 19 s on 16 vCPUs (AMD EPYC).", "HSE06 single point, 2 runs (40 atoms, 6 k-points, cell with vacuum): 17 to 19 min each on 16 vCPUs (AMD EPYC).", "Together these used 29 vCPU-hours.", "These runs were for 11 cuts of its faces together."]}}